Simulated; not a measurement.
{"formula": "Ba3Gd4O9", "space_group": "R32", "property": "Bader charges", "method": {"name": "r²SCAN, with Bader's analysis of the density", "program": "our DFT code", "known_error": "In our tests on over 100 crystals, our DFT code's and VASP's mean charges of an element differed by 0.01 e in the median, and by about 0.3 e at most, in perchlorates, where our DFT code's match a calculation with all the electrons."}, "notes": ["A Bader charge is not an oxidation state: in a salt it's usually smaller, and in an alloy it also counts how the atoms share the space.", "Our own script averages the atoms' charges, and gives any maximum of the density on a bond between two like atoms of a non-metal or metalloid to those atoms.", "The remaining notes are on the crystal's structure and ground state.", "The gap in r²SCAN is typically 20 to 30% too narrow, by our tests.", "r²SCAN can choose the wrong magnetic order, or give one to a crystal that really has none."], "caution": "The crystal's structure or ground state is in some doubt; see the notes after the results.", "structure": {"cell": {"a": 6.166, "c": 25.814}, "sites": [["Ba", "3a", 0, 0, 0], ["Ba", "6c", 0, 0, 0.4163], ["Gd", "6c", 0, 0, 0.1557], ["Gd", "6c", 0, 0, 0.2818], ["O", "9d", 0.4266, 0, 0], ["O", "18f", 0.0134, 0.5805, 0.4438]], "relaxed_in": "r²SCAN", "starting_structure": "a calculated one, made by putting other elements into a structure from the Materials Project or the Crystallography Open Database and relaxing it with the learned potential PET-OMat"}, "values": {"mean_charges_e": {"Ba": 1.53, "Gd": 2.07, "O": -1.43}, "mean_basin_volumes_Å3": {"Ba": 26.0, "Gd": 15.1, "O": 16.1}}, "ground_state": {"method": "r²SCAN", "program": "our DFT code", "energy_above_hull_meV_per_atom": 33, "magnetic_order": "antiferromagnetic", "kind_of_order_is_decided_in_this_method": false}, "notes_on_the_results": {"notes": ["The remaining notes are on the crystal's structure and ground state.", "The magnetic order is undecided, since the lowest states are too close to rank with confidence.", "The gap depends on the order: in r²SCAN and on the same k-points, another state, with a net moment of 14.0 μB per formula unit, has a gap that is 0.19 eV narrower."]}, "run_times": {"this_property": ["Our DFT code, r²SCAN single point with Bader charges (16 atoms, 196 k-points, spin-polarised): 42 s on 16 vCPUs (AMD EPYC)."]}}